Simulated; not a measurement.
{"material": "amorphous La₀.₆Al₀.₄O₁.₅ on InGaSb₂", "family": "amorphous insulators on silicon, germanium and other cubic channels", "design": {"channel": "InGaSb2", "host": "La", "guest": "Al", "share": 0.4, "nitrogen": 0}, "what": "one cell of amorphous La₀.₆Al₀.₄O₁.₅", "formula": "Al16La24O60", "method": "Quenched from the melt with the learned potential PET-MAD, which also gave the vibrations, and relaxed with its cell in r²SCAN (our DFT code). The gap with vibrations is from one snapshot, so its difference from the gap at rest is noisy. A gap is at Γ. It passes over one filled level for every 20 anions, and up to as many empty ones that are spread over fewer than ten atoms. The optical permittivity is from r²SCAN in VASP.", "check_against_measurements": {"summary": "This method failed its check, against internal photoemission from one group on 12 channels and photoemission from seven groups on silicon. Between channels, a change in the insulator's conduction edge over the channel's valence edge was 0.68 eV off (root mean square), where 0.5 was allowed and predicting no change gives 0.70. A change of insulator was 0.69 eV off for electrons, against 0.64, and 0.87 for holes, against 0.92. Without silica, both were about twice as far off as predicting no change. Against internal photoemission, the conduction edges of insulators other than silica lay 0.5 eV too low on silicon, on average, and 0.5 eV too high on germanium. Barriers for holes were 0.7 eV too high on average, and Al₂O₃'s and HfO₂'s on silicon 0.9 to 2.3 eV too high. Nine of the alloy channels weren't compared, SiGe among them. The channel's gap, which the barrier for electrons subtracts, is unchecked, as are the density, the permittivity and the bonds.", "properties": {}}, "caveats": ["By our own rule, a cell is partly crystallised if its cations' strongest Bragg peak is over half a perfect crystal's. Glassy ones have 0.15 to 0.4 of it, and some lie between.", "The hybrid's gaps of these glasses can miss those of real films by about 2 eV either way. Silica's is 9.9 eV against a measured 8.9 (Afanas'ev and Stesmans, 2000)."], "quench_ps": 13.8, "partly_crystallised": false, "density_g_cm3": 5.019, "optical_permittivity_zz": 3.531, "gap_ev": {"r2scan": 4.129, "hse06": 5.133, "dielectric_dependent_pbe0": 6.164, "dielectric_dependent_pbe0_with_vibrations": 5.976}, "cations": {"Al": {"anions_around": 4.062, "median_bond_angstrom": 1.766}, "La": {"anions_around": 6.667, "median_bond_angstrom": 2.487}}, "largest_force_left_ev_angstrom": 0.016, "structure_from_learned_potential": {"lattice_angstrom": [[11.573, 0.0, 0.0], [0.0, 11.573, 0.0], [0.0, 0.0, 11.573]], "sites_fractional": [["Al", 0.6236, 0.5773, 0.2781], ["Al", 0.0471, 0.0564, 0.557], ["Al", 0.0936, 0.3105, 0.1484], ["La", 0.2024, 0.6752, 0.1129], ["La", 0.0624, 0.0152, 0.8519], ["O", 0.9623, 0.992, 0.67], ["O", 0.1423, 0.7879, 0.6251], ["Al", 0.4366, 0.493, 0.7106], ["O", 0.6257, 0.4262, 0.8721], ["O", 0.0981, 0.4318, 0.5151], ["O", 0.3139, 0.1713, 0.9237], ["O", 0.7269, 0.943, 0.7215], ["O", 0.3756, 0.896, 0.6167], ["Al", 0.739, 0.3585, 0.8016], ["O", 0.9662, 0.5965, 0.7936], ["O", 0.8917, 0.0318, 0.9729], ["O", 0.2821, 0.4475, 0.3805], ["O", 0.9318, 0.746, 0.489], ["La", 0.6978, 0.9784, 0.9146], ["O", 0.4813, 0.8427, 0.127], ["La", 0.372, 0.9449, 0.9778], ["O", 0.7318, 0.8066, 0.0146], ["Al", 0.2244, 0.438, 0.6061], ["O", 0.0295, 0.2259, 0.8296], ["La", 0.8918, 0.5085, 0.2097], ["O", 0.7754, 0.9954, 0.4631], ["La", 0.4653, 0.4771, 0.0236], ["La", 0.793, 0.1121, 0.639], ["O", 0.0158, 0.6773, 0.2234], ["O", 0.9919, 0.8298, 0.8717], ["O", 0.6198, 0.4753, 0.1677], ["O", 0.1584, 0.8779, 0.1011], ["O", 0.3324, 0.6854, 0.9296], ["La", 0.1157, 0.7865, 0.42], ["O", 0.1443, 0.44, 0.7357], ["La", 0.3569, 0.0704, 0.5163], ["La", 0.454, 0.8236, 0.3334], ["La", 0.7375, 0.6102, 0.882], ["O", 0.3423, 0.0746, 0.1444], ["O", 0.5293, 0.9843, 0.4452], ["La", 0.7923, 0.8073, 0.3699], ["O", 0.2805, 0.6948, 0.3275], ["O", 0.1259, 0.5572, 0.9595], ["O", 0.5313, 0.412, 0.6144], ["O", 0.8631, 0.4121, 0.8745], ["Al", 0.2371, 0.8982, 0.6748], ["Al", 0.6051, 0.764, 0.0892], ["La", 0.9388, 0.8206, 0.0702], ["O", 0.2369, 0.3036, 0.1028], ["O", 0.5066, 0.1635, 0.6443], ["La", 0.1758, 0.0299, 0.2362], ["O", 0.2331, 0.8996, 0.8246], ["O", 0.4967, 0.5789, 0.3602], ["Al", 0.3543, 0.5624, 0.3139], ["O", 0.216, 0.2367, 0.3738], ["O", 0.6747, 0.2059, 0.4851], ["O", 0.6817, 0.0953, 0.2702], ["O", 0.8099, 0.2921, 0.1836], ["O", 0.5191, 0.8456, 0.8526], ["La", 0.1757, 0.6537, 0.7893], ["La", 0.8815, 0.2315, 0.9969], ["La", 0.9136, 0.7867, 0.6893], ["O", 0.0156, 0.3839, 0.0376], ["O", 0.7725, 0.3901, 0.6569], ["O", 0.4741, 0.2661, 0.4108], ["O", 0.6232, 0.7484, 0.479], ["Al", 0.6497, 0.0673, 0.4144], ["La", 0.6165, 0.2796, 0.2306], ["La", 0.9732, 0.3614, 0.6677], ["La", 0.8884, 0.1092, 0.3046], ["O", 0.7487, 0.5476, 0.362], ["O", 0.3059, 0.3133, 0.5776], ["O", 0.968, 0.1883, 0.5454], ["O", 0.6518, 0.7171, 0.2255], ["O", 0.3844, 0.4106, 0.8317], ["O", 0.4803, 0.2807, 0.0755], ["O", 0.8939, 0.9269, 0.2356], ["O", 0.0548, 0.3957, 0.2679], ["O", 0.7359, 0.6848, 0.6969], ["Al", 0.3491, 0.204, 0.0722], ["Al", 0.3364, 0.3149, 0.4297], ["Al", 0.5497, 0.2731, 0.5482], ["La", 0.5008, 0.2274, 0.837], ["O", 0.0346, 0.1712, 0.1586], ["O", 0.7295, 0.2074, 0.827], ["O", 0.5096, 0.6227, 0.7517], ["O", 0.3151, 0.5532, 0.6388], ["O", 0.5629, 0.6542, 0.9884], ["O", 0.8835, 0.5967, 0.027], ["Al", 0.9767, 0.5155, 0.9328], ["Al", 0.4702, 0.7056, 0.8738], ["O", 0.5301, 0.0683, 0.9436], ["Al", 0.1413, 0.3734, 0.3843], ["La", 0.673, 0.5579, 0.5543], ["La", 0.5702, 0.8411, 0.6462], ["La", 0.1914, 0.3346, 0.8944], ["O", 0.2902, 0.9341, 0.3738], ["O", 0.1835, 0.0362, 0.6262], ["O", 0.051, 0.9947, 0.4179], ["O", 0.3464, 0.5441, 0.1645]]}, "structure_after_r2scan": {"lattice_angstrom": [[11.91, -0.001, 0.155], [-0.001, 11.393, -0.151], [0.155, -0.151, 11.525]], "sites_fractional": [["Al", 0.6176, 0.5842, 0.281], ["Al", 0.0426, 0.054, 0.555], ["Al", 0.0912, 0.311, 0.1525], ["La", 0.2017, 0.6789, 0.1115], ["La", 0.063, 0.0105, 0.8422], ["O", 0.9576, 0.988, 0.6668], ["O", 0.1384, 0.7819, 0.6187], ["Al", 0.4366, 0.4941, 0.7077], ["O", 0.6301, 0.4206, 0.8782], ["O", 0.1073, 0.4314, 0.5223], ["O", 0.3209, 0.1725, 0.9223], ["O", 0.7192, 0.9503, 0.7175], ["O", 0.3698, 0.8968, 0.6069], ["Al", 0.7452, 0.3499, 0.8134], ["O", 0.9735, 0.5767, 0.7921], ["O", 0.8959, 0.0235, 0.9699], ["O", 0.2831, 0.4496, 0.3762], ["O", 0.9241, 0.7338, 0.4877], ["La", 0.6979, 0.9803, 0.912], ["O", 0.4814, 0.8477, 0.124], ["La", 0.3741, 0.9454, 0.9698], ["O", 0.7309, 0.8061, 0.0143], ["Al", 0.2302, 0.4359, 0.6093], ["O", 0.0389, 0.2256, 0.8372], ["La", 0.8943, 0.5084, 0.2176], ["O", 0.7677, 0.9974, 0.4586], ["La", 0.4691, 0.4793, 0.0243], ["La", 0.7919, 0.1187, 0.6337], ["O", 0.0162, 0.6794, 0.2324], ["O", 0.0036, 0.8168, 0.8662], ["O", 0.6138, 0.4795, 0.1677], ["O", 0.1503, 0.8797, 0.1037], ["O", 0.3371, 0.6915, 0.9264], ["La", 0.1009, 0.7808, 0.4093], ["O", 0.1547, 0.4344, 0.7413], ["La", 0.352, 0.0767, 0.5174], ["La", 0.4443, 0.83, 0.3265], ["La", 0.7416, 0.6061, 0.8966], ["O", 0.3399, 0.0712, 0.1382], ["O", 0.5282, 0.9844, 0.4415], ["La", 0.787, 0.8038, 0.3732], ["O", 0.2715, 0.6996, 0.3217], ["O", 0.1232, 0.5639, 0.9624], ["O", 0.5336, 0.4134, 0.6112], ["O", 0.8633, 0.4068, 0.8874], ["Al", 0.233, 0.8939, 0.6631], ["Al", 0.6048, 0.7692, 0.0904], ["La", 0.9397, 0.8243, 0.0679], ["O", 0.2312, 0.2963, 0.1078], ["O", 0.504, 0.1631, 0.6414], ["La", 0.1769, 0.0386, 0.2384], ["O", 0.2329, 0.8967, 0.8149], ["O", 0.4848, 0.5972, 0.3499], ["Al", 0.3483, 0.5679, 0.3077], ["O", 0.2215, 0.2353, 0.3721], ["O", 0.6704, 0.209, 0.4816], ["O", 0.6809, 0.0959, 0.2654], ["O", 0.8109, 0.2961, 0.1858], ["O", 0.5189, 0.8476, 0.847], ["La", 0.1765, 0.6603, 0.7929], ["La", 0.8908, 0.2268, 0.0004], ["La", 0.9175, 0.7763, 0.6871], ["O", 0.0192, 0.3877, 0.0444], ["O", 0.7795, 0.3716, 0.6667], ["O", 0.4752, 0.2663, 0.4047], ["O", 0.6345, 0.7409, 0.4957], ["Al", 0.6459, 0.0685, 0.4096], ["La", 0.6173, 0.281, 0.2258], ["La", 0.9796, 0.3696, 0.6799], ["La", 0.8824, 0.1098, 0.304], ["O", 0.7393, 0.5496, 0.3605], ["O", 0.3128, 0.3127, 0.5714], ["O", 0.9671, 0.1886, 0.5479], ["O", 0.6468, 0.7259, 0.2283], ["O", 0.3905, 0.4116, 0.8312], ["O", 0.4745, 0.283, 0.0814], ["O", 0.8833, 0.9249, 0.2351], ["O", 0.0545, 0.3943, 0.278], ["O", 0.7506, 0.6715, 0.7129], ["Al", 0.3482, 0.2047, 0.0734], ["Al", 0.3402, 0.3176, 0.4216], ["Al", 0.5458, 0.2726, 0.5437], ["La", 0.5047, 0.2288, 0.8362], ["O", 0.0301, 0.1711, 0.1613], ["O", 0.7354, 0.1978, 0.8375], ["O", 0.5147, 0.6212, 0.7456], ["O", 0.317, 0.5538, 0.6433], ["O", 0.5622, 0.6587, 0.9863], ["O", 0.8882, 0.5998, 0.0344], ["Al", 0.9799, 0.5145, 0.9389], ["Al", 0.4745, 0.7051, 0.87], ["O", 0.5316, 0.0697, 0.9416], ["Al", 0.146, 0.3733, 0.3871], ["La", 0.6801, 0.5557, 0.5683], ["La", 0.5623, 0.8563, 0.6416], ["La", 0.1985, 0.3347, 0.8986], ["O", 0.2915, 0.9475, 0.3693], ["O", 0.1757, 0.0335, 0.6216], ["O", 0.0464, 0.9911, 0.4133], ["O", 0.3393, 0.5436, 0.1583]]}, "run_times": ["r²SCAN and HSE06 on the channel's crystal in our DFT code (8 atoms): 296 s on 16 vCPUs (Intel Xeon).", "melt, quench and vibrations of the glass with PET-MAD, 6 runs (100 atoms): 806 to 864 s each on 4 vCPUs (Intel Xeon).", "r²SCAN relaxation of the glass in our DFT code, 6 runs (100 atoms): 93 to 363 s each on 16 vCPUs (AMD EPYC, Intel Xeon).", "levels of the glass in our DFT code, once with HSE06 and twice with dielectric-dependent PBE0, 6 runs (100 atoms): 216 to 385 s each on 16 vCPUs (AMD EPYC).", "melt and quench of the insulator on the channel with PET-MAD, 10 runs (265 atoms): 784 to 1,376 s each on 16 vCPUs (AMD EPYC, Intel Xeon).", "r²SCAN relaxation of the stack in our DFT code, 10 runs (265 atoms): 485 to 908 s each on 16 vCPUs (AMD EPYC, Intel Xeon)."]}